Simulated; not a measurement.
{"formula": "Mn4FeRh5", "space_group": "P4/mmm", "property": "optical response and colour of a metal", "method": {"name": "r²SCAN", "program": "dft", "known_error": "In our tests on 21 metals, its reflectance near 633 nm missed the measured one by 4 percentage points in the median, but by 19 to 28 in copper, TiN and AuAl₂, and in an earlier test by 38 in VN."}, "notes": ["The spectrum is that of independent particles, without local fields or spin–orbit coupling. The free electrons' damping isn't calculated, but taken as 0.1 eV. The transitions between bands are smeared by 0.1 eV, and their lifetimes, which would smooth peaks and dips, are left out.", "A reflectance is a flat surface's at normal incidence, and the colour is that of its mirror reflection in daylight. They and ε are means over polarisations. The film is free-standing and has that mean ε, and the sunlight is AM1.5G. The sphere is far smaller than the wavelength, and a value for a range is a mean over photon energy. The dip is the lowest clear local minimum from 390 to 750 nm, and its place is only rough.", "These are the figures of the magnetic order that is given, and can change much with that order. The plasma energy and colour can be far off if the moments are false.", "The lowest plasmon is taken as the first energy at which ε₁ rises through zero with an ε₂ under 2, or under 5 if that zero is sharp. The strongest peak of energy loss can lie far higher. Over 8 eV ε₁ often grazes zero, so the plasmon can be many eV wide, and another zero could have counted. Its energy hasn't been tested against measurement.", "The remaining notes are on the crystal's structure and ground state.", "r²SCAN puts the magnetic metals Cr, Fe and Co too low in energy beside many of their compounds, so one that has been made can seem unstable, most of all where that element is among its competing phases.", "r²SCAN can give a metal moments that are too large, or that the real one lacks, and can choose the wrong order.", "r²SCAN's large moments on Mn made several metals' volumes over 5% too large in our tests."], "caution": "The crystal's structure or ground state is in some doubt; see the notes after the results.", "values": {"unscreened_plasma_energy_of_free_electrons_eV": 4.78, "least_unscreened_plasma_energy_over_polarisations_eV": 4.44, "polarisation_of_plasmon_and_onset": "across c", "lowest_plasmon_eV": 8.91, "interband_onset_eV": null, "reflectance_percent": {"450 nm": 51, "550 nm": 55, "633 nm": 57, "650 nm": 57}, "permittivity_at_633_nm": {"ε1": -1.4, "ε2": 22}, "dip_in_reflectance": {"wavelength_nm": 410, "reflectance_percent": 49}, "interband_ε2": {"0.5 eV": 56, "0.75 eV": 22, "1 eV": 16, "1.25 eV": 23, "1.5 eV": 29, "2 eV": 22, "3 eV": 15, "5 eV": 8.7}, "plasmonic_quality_−ε1/ε2_at_633_nm": 0.06, "colour_CIELAB": {"L*": 79, "a*": -1, "b*": 4, "C*": 4}, "sunlight_absorbed_by_an_opaque_piece_percent": 40, "daylight_through_a_10_nm_film_percent": 21, "width_of_hyperbolic_range_eV": 0.0, "absorption_of_a_small_sphere_in_water_um2_per_um3": {"400 to 700 nm": 14, "700 to 1350 nm": 5.4}, "mean_interband_ε2_from_800_to_2500_nm": 25}, "structure": {"cell": {"a": 3.021, "c": 15.129}, "sites": [["Mn", "2g", 0, 0, 0.2005], ["Mn", "2g", 0, 0, 0.4], ["Fe", "1a", 0, 0, 0], ["Rh", "1d", 0.5, 0.5, 0.5], ["Rh", "2h", 0.5, 0.5, 0.0961], ["Rh", "2h", 0.5, 0.5, 0.3005]], "relaxed_in": "r²SCAN", "starting_structure": "a guess, made by putting other elements into another crystal's structure, and relaxing or resizing it with learned potentials"}, "ground_state": {"method": "r²SCAN", "program": "dft", "energy_above_hull_meV_per_atom": 6, "magnetic_order": "ferromagnetic"}, "notes_on_the_results": {"notes": ["The free electrons' plasma energy is 4.78 eV (4.9 across c and 4.4 along c). The plasmon is given for light polarised across c, where the crystal conducts best. That polarisation's ε₁ first rises through zero at 1.15 eV, but with an ε₂ of 20 that is too damped to count as a plasmon. The lowest zero that is sharp, or has little loss, is the plasmon at 8.91 eV.", "Up to 8 eV, the mean ε₂ of the transitions between bands has a local peak of 30 at 1.6 eV. For light polarised across c, the ε₂ of the transitions between bands is already over 1 at 0.3 eV, the lowest energy that is looked at, so no onset is given. A clear window, in which it stays under 1 just above the plasmon, is looked for only where the plasmon lies under 5 eV.", "At 633 nm, depending on the polarisation, it reflects 55% across c and 60% along c, a contrast of 4 points by the unrounded values.", "The absorption of a small sphere of it in water has no strong, clear peak between 0.5 and 5 eV, but rises to 59 μm² per μm³ by 5 eV. The sphere's plasmon needs ε₁ near −3.5 and a small ε₂.", "From 3.09 eV to 3.57 eV, ε₁ is negative for one polarisation and positive for another, and that is the widest of several such stretches. But to count as hyperbolic it has to be larger in size than ε₂ in both, and no such range is 0.05 eV wide. Within that stretch it comes nearest at 3.40 eV, where ε is −1.4 + 15i across c and 1.4 + 16i along c.", "The remaining notes are on the crystal's structure and ground state.", "The ground state leaves out spin–orbit coupling, which is strong on Rh, and can change or remove the moments, and with them the order and any gap."]}, "run_times": {"this_property": ["r²SCAN single point with independent-particle optics (10 atoms, 676 k-points, 338-point k-mesh for the optics, 188 bands, k·p interpolation between the k-points, spin-polarised): 2.1 min on 16 vCPUs (Intel Xeon)."]}}